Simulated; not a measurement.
{"property": "capture of carriers at a defect's level", "host": "bixbyite In₂O₃", "formula": "In2O3", "space_group": "Ia-3", "defect": "Mg on a site of In next to N on a site of O", "symbol": "Mg_In–N_O", "level": "(+2/+1)", "lies_on": "site 2 of In's 2 kinds (6 O at a mean 2.19 Å in the crystal)", "series": ["Capture at the levels of Mg_In–N_O in bixbyite In₂O₃", "Capture at the (+2/+1) level of Mg_In in bixbyite In₂O₃, alone and with a neighbouring defect", "Capture at the (+2/+1) level of N_O in bixbyite In₂O₃, alone and with a neighbouring defect"], "method": "Every value is calculated by DFT, and not measured, in our plane-wave PAW DFT code. Each is under its method's name: the screened hybrid HSE06; DD-r²SCAN, which is r²SCAN with a share of 1/ε∞ = 0.232 of unscreened exact exchange; the middle-range hybrid HISS; or plain r²SCAN, whose gap is too narrow. The cell has 160 sites, on r²SCAN's lattice, with one mean-value k-point and smooth cutoffs centred on 510 eV (HSE06 and HISS) and 540 eV (DD-r²SCAN and r²SCAN). Each charge's start came from a search of many sites, shapes and spins in r²SCAN and HSE06, on an earlier build. HSE06 relaxed those starts. To find two states that a downhill path joins, one charge's structure is then given the other charge and relaxed. Each method relaxed both states at those spins, and followed each along the line through the minima, with closed shells kept unpolarised. Lower electronic states were searched for at both minima's structures, and not at the other points. The points take a looser SCF tolerance than the default, which moved a test's energy by under 0.2 meV. Where the carrier leaves its orbital on the defect, the difference of the two curves is extended as a straight line. Levels have Kumagai and Oba's correction (Phys. Rev. B 89, 195205), and count from that method's own band edges. The ions beyond the cell are added, as a second vibration that a point charge displaces, to the relaxation energies, Huang–Rhys factors, light, barriers and cross-sections. Cross-sections follow Alkauskas, Yan and Van de Walle (Phys. Rev. B 90, 075202), on each method's anharmonic curves. All take HSE06's electron–phonon coupling with the bands within 26 meV of the edge, uncorrected for the cell's charge, and a point charge's Sommerfeld factor at HSE06's harmonic mean mass. That analysis is by our own code. There is no spin–orbit coupling, dispersion term, vibrational entropy or narrowing of the gap by vibrations.", "lab_check": {"result": "This kind missed most of the marks that were set before it was compared with measurements. Only its levels passed. The figures are HSE06's, mostly for Si, Ge and GaN, and no gate oxide or silicon nitride was checked.", "levels": "Passed in HSE06 and DD-r²SCAN, and missed in the other two. 55 of 57 were found, and missed by 0.13 eV on average (10% of the gap), and by up to 0.67. DD-r²SCAN's missed by 0.13, HISS's by 0.18 and r²SCAN's by 0.28. Differences within a host missed by 0.14 eV, which is 90% of their mean size, though those over 0.2 eV had the right sign in 93% of pairs. The only three in oxides (Ga₂O₃ and ZnO) were all about 0.4 eV too shallow (34 to 71% of their depth). HSE06's gaps of GaN and AlN are 8% too narrow, and the other hybrids' 5 to 16% too wide. Oxides' gaps may be further off.", "relaxation_energies": "Missed. 20 were too large by 0.17 eV on average (53% of the measured mean), as an offset and not a factor, and the other hybrids' were larger still. In GaN about 0.07 eV of that comes from how the measured ones are defined. Changes within a host were good to 28%, and those over 0.1 eV had the right sign in 96% of pairs. Ten phonon energies were 37% too low, largely as they leave out the ions beyond the cell.", "light": "Missed. All 16 energies were too low, by 0.45 eV on average (17%; DD-r²SCAN's missed by 12% and HISS's by 11%) and by up to 1.3 in ZnO, though changes over 0.2 eV within a host all had the right sign. Ten widths in GaN were within 11% on average, but their order was unreliable.", "cross_sections": "Missed badly. 30 of 44 got a value. The 16 that release under three times their relaxation energy were off by a median factor of 10, and by up to 10⁵. The other 14 were off by a median factor of about 6,000, and by up to 10¹⁰ or more, nearly all too low, as were all 7 at attractive centres.", "barriers": "Missed. The cross-sections' own had a value for only 11, which missed by 0.02 eV on average, or as much as their size. Of the 16 classical barriers on the curves, 8 were under 0.1 eV, and the rest were 0.12 to 2.3 eV. So a high barrier or a small cross-section here doesn't show that the real capture is slow."}, "known_error": "A random sample, of 69 levels of 25 defects, was repeated in HSE06 in a cell about twice as large, at one k-point. In gaps over 2 eV the levels moved by 0.3% of the gap on average, the relaxation energies by 1.5% of their mean and the barriers by 5% of theirs. In narrower gaps those were 1.3%, 7% and 27%, the last mostly in a few cases. Cross-sections typically moved under twofold, but at worst by over 10⁵ (in Ge). By the later, fuller set of those repeats, about one in nine distances between the minima, and one in seven Huang–Rhys factors, moved by 10% or more. Searching 26 crossings in all coordinates changed their barriers by about 20% of their mean, and lowered 5 by over 0.1 eV. In a small cell, VASP's HSE06 repeated 172 sums of the two relaxation energies to 0.3% of their mean in the wider gaps, and to 0.5% in the narrower. In one more it ended in another electronic state, and was 55% higher. A barrier that rests on an extended curve is rough. Searching 61 defects again, with three times the random moves, found a lower state at 7 of their 183 stable charges (4%).", "definitions": "Q is the mass-weighted distance along the straight line from the higher charge's minimum (x = 0) to the lower's (x = 1). A charge's relaxation energy is its energy at the other's structure above its own minimum. Its phonon energy is from the cell's curvature along Q about that minimum, and its Huang–Rhys factor counts the phonons in its relaxation. A barrier on the curves is the least classical energy at which the two states meet, with the carrier at its band's edge. Tunnelling or a crossing off the line can make a real activation energy far lower, and a repulsive centre's field adds to it. Marcus's is (released − λ)²/4λ, for the mean relaxation energy λ, where the two are within twofold. A capture is inverted if it releases more than the final charge's relaxation energy. Light's energies are vertical ones, between the level and that band's edge. They're given where they lie in the gap and both charges keep the carrier on the defect, and don't show that it glows. A width is at half height, for a Gaussian. It takes one vibration along the line for all those in the cell, and so is narrower than they would give wherever soft and stiff ones both take part. A cross-section is for direct capture by many phonons alone, into one final structure, and is the coefficient over √(3kT/m), with the density-of-states mass. It leaves out capture through excited or hydrogen-like states, other vibrations, Auger capture and light, so a real one can be far larger. The carrier is taken to be in its band, though many oxides trap holes by themselves. A host's atom between the sites, with an empty site beside it, has sometimes just swung aside by about 1 Å, with its bonds whole. A small v is a vacancy.", "notes_with_values_in_HSE06_unless_they_name_another_method": ["In this host HSE06 traps a hole with no defect, about 0.12 eV from its band's edge. So a defect binds one only by as much as its level is deeper than that."], "band_gap_eV": {"HSE06": 2.6, "DD-r²SCAN": 3.52, "HISS": 3.55, "r²SCAN": 1.67}, "level_above_valence_band_eV": {"HSE06": 1.95, "DD-r²SCAN": 2.49, "HISS": 2.51, "r²SCAN": 1.16}, "distance_between_the_minima_u½Å": {"HSE06": 3.25, "DD-r²SCAN": 3.26, "HISS": 3.27, "r²SCAN": 3.17}, "longest_move_of_an_atom_Å": {"HSE06": 0.17, "DD-r²SCAN": 0.19, "HISS": 0.2, "r²SCAN": 0.17}, "part_of_each_relaxation_energy_from_ions_beyond_the_cell_eV": 0.22, "states": [{"charge": 2, "net_spin_μB": 2, "structure_in_HSE06": "One Mg lies 0.50 Å from a 6-fold site of In, with 5 O at 1.99 to 2.15 Å and 1 N at 2.34 Å. One N lies 0.77 Å from a 4-fold site of O, with 1 O at 1.24 Å, 1 Mg at 2.34 Å and 2 In at 2.51 to 2.55 Å. Those two atoms are 2.34 Å apart. Of the host's other atoms, these have drawn apart: In–O from 2.23 to 3.23 Å.", "relaxation_energy_eV": {"HSE06": 1.31, "DD-r²SCAN": 1.39, "HISS": 1.47, "r²SCAN": 1.11}, "phonon_energy_meV": {"HSE06": 30, "DD-r²SCAN": 31, "HISS": 32, "r²SCAN": 29}, "Huang_Rhys_factor": {"HSE06": 39.0, "DD-r²SCAN": 41.0, "HISS": 43.0, "r²SCAN": 34.0}}, {"charge": 1, "net_spin_μB": 1, "structure_in_HSE06": "One Mg lies 0.32 Å from a 6-fold site of In, with 5 O at 2.02 to 2.11 Å and 1 N at 2.34 Å. One N lies 0.75 Å from a 4-fold site of O, with 1 O at 1.36 Å, 2 In at 2.27 to 2.29 Å and 1 Mg at 2.34 Å. Those two atoms are 2.34 Å apart. Of the host's other atoms, these have drawn apart: In–O from 2.23 to 3.25 Å.", "relaxation_is_a_rough_one_from_an_extended_curve_in": "HSE06, DD-r²SCAN, HISS and r²SCAN", "relaxation_energy_eV": {"HSE06": 1.36, "DD-r²SCAN": 1.44, "HISS": 1.52, "r²SCAN": 1.21}, "phonon_energy_meV": {"HSE06": 31, "DD-r²SCAN": 32, "HISS": 33, "r²SCAN": 30}, "Huang_Rhys_factor": {"HSE06": 40.0, "DD-r²SCAN": 41.0, "HISS": 42.0, "r²SCAN": 36.0}}], "electron_capture": {"reaction": "Mg_In–N_O(+2) + e⁻ → Mg_In–N_O(+1)", "centre": "attractive", "energy_released_eV": {"HSE06": 0.65, "DD-r²SCAN": 1.03, "HISS": 1.04, "r²SCAN": 0.51}, "barrier_rests_on_an_extended_curve_in": "DD-r²SCAN, HISS and r²SCAN", "barrier_on_the_curves_eV": {"HSE06": 0.09, "DD-r²SCAN": 0.03, "HISS": 0.04}, "Marcus's_barrier_eV": {"HSE06": 0.09, "DD-r²SCAN": 0.03, "HISS": 0.03, "r²SCAN": 0.09}, "absorbed_light_that_frees_the_carrier_eV": {"HSE06": 1.96, "DD-r²SCAN": 2.42, "HISS": 2.51, "r²SCAN": 1.61}, "doubts_on_the_cross_section": "An attractive centre often captures much faster through its hydrogen-like states.", "direct_multiphonon_cross_section_at_300_K_cm²": {"HSE06": 6.6e-16, "DD-r²SCAN": 8.1e-15, "HISS": 5.8e-15, "r²SCAN": 4.3e-16}, "its_range_among_the_hybrids_in_decades": 1.1, "in_HSE06": {"coupling_eV_per_u½Å": 0.013, "coupling_taken_at": "Mg_In–N_O(+1)", "Sommerfeld_factor_at_300_K": 14.0, "coefficient_at_300_K_cm³_per_s": 1.7e-08, "cross_section_cm²": {"150 K": 2.7e-16, "450 K": 9.5e-16}, "its_activation_energy_near_300_K_eV": 0.03}}, "hole_capture": {"reaction": "Mg_In–N_O(+1) + h⁺ → Mg_In–N_O(+2)", "centre": "repulsive", "energy_released_eV": {"HSE06": 1.95, "DD-r²SCAN": 2.49, "HISS": 2.51, "r²SCAN": 1.16}, "barrier_rests_on_an_extended_curve_in": "DD-r²SCAN and r²SCAN", "barrier_on_the_curves_eV": {"r²SCAN": 0.0}, "Marcus's_barrier_eV": {"HSE06": 0.07, "DD-r²SCAN": 0.21, "HISS": 0.17, "r²SCAN": 0.0}, "emitted_light_eV": {"HSE06": 0.65, "DD-r²SCAN": 1.1, "HISS": 1.03, "r²SCAN": 0.06}, "its_width_at_0_K_eV": {"HSE06": 0.49, "DD-r²SCAN": 0.51, "HISS": 0.54}, "doubts_on_the_cross_section": "A point charge overstates the repulsion of so heavy or weakly screened a carrier.", "direct_multiphonon_cross_section_at_300_K_cm²": {"HSE06": 2.2e-23, "DD-r²SCAN": "under 1e-24", "HISS": 1.6e-24}, "in_HSE06": {"coupling_eV_per_u½Å": 0.0068, "coupling_taken_at": "Mg_In–N_O(+1)", "Sommerfeld_factor_at_300_K": 3.1e-06, "coefficient_at_300_K_cm³_per_s": 1.2e-16, "cross_section_cm²": {"150 K": "under 1e-24", "450 K": 2.7e-22}, "its_activation_energy_near_300_K_eV": 0.17}}, "agreement_between_methods": {"the_level_lies": {"in the gap's upper half": "HSE06, DD-r²SCAN, HISS and r²SCAN"}, "the_lower_barrier_on_the_curves_is": {"neither, within 0.05 eV or both too high": "HSE06", "the electron's": "DD-r²SCAN and HISS", "the hole's": "r²SCAN"}, "the_electron's_capture_is": {"not inverted": "HSE06, DD-r²SCAN, HISS and r²SCAN"}, "the_hole's_capture_is": {"inverted": "HSE06, DD-r²SCAN, HISS and r²SCAN"}, "range_of_λ_among_the_hybrids_as_percent_of_its_mean": 12}, "atoms_in_HSE06": {"orbital_that_takes_the_carrier": "By Löwdin's projections at x = 0.5 and one k-point, which can make like atoms differ, it has 48% on N1 (mostly p), 24% on O1 (mostly p) and 5% on In1 (mostly p), and 1% on the half of the atoms that is furthest from the defect.", "bonds_and_near_distances_that_change_most_Å_from_+2_to_+1": ["In2–N1 2.553 → 2.290", "In1–N1 2.508 → 2.274", "In3–O1 2.712 → 2.512", "In4–O1 2.733 → 2.573", "N1–O1 1.244 → 1.357", "In2–O6 2.124 → 2.193"], "columns": "atom | place at x = 0, in Å from the defect's middle | move to x = 1, in Å | moments at x = 0 and 1, in μB | Bader charges likewise", "nearest_atoms": ["Mg1 | -1.11 -0.25 0.28 | 0.17 0.00 0.00 | 0.03 0.03 | 1.75 1.75", "N1 | 1.11 0.25 -0.28 | 0.15 0.06 -0.05 | 1.10 0.60 | -0.16 -0.56", "O1 | 0.98 -0.59 0.63 | 0.14 0.00 0.04 | 0.58 0.25 | -0.70 -0.86", "O2 | -1.75 -1.68 1.49 | 0.03 0.02 -0.01 | 0.00 0.00 | -1.38 -1.38", "O3 | -1.75 1.19 -0.95 | 0.03 -0.02 0.01 | 0.02 0.02 | -1.38 -1.38", "O4 | -1.42 1.09 1.83 | 0.01 0.01 0.00 | 0.00 0.00 | -1.38 -1.37", "O5 | -1.42 -1.56 -1.29 | 0.01 -0.01 0.00 | 0.00 0.00 | -1.38 -1.37", "In1 | 2.38 -0.28 -2.37 | -0.09 -0.03 0.11 | 0.05 0.01 | 1.95 1.93", "In2 | 2.41 2.42 0.01 | -0.09 -0.11 -0.01 | 0.04 0.01 | 1.95 1.93", "In3 | 2.39 -0.19 2.92 | -0.05 0.03 -0.09 | 0.01 0.01 | 1.95 1.96", "In4 | 2.41 -2.91 0.51 | -0.05 0.08 0.02 | 0.01 0.01 | 1.95 1.96", "O6 | 3.65 3.91 -0.87 | -0.03 -0.04 0.02 | 0.00 0.00 | -1.30 -1.31"]}, "curves_in_HSE06": {"columns": "x | Q in u½Å | the cell's energy in eV above its own minimum, of Mg_In–N_O(+2) | of Mg_In–N_O(+1). Brackets mark a point that the curve leaves out, as one charge's electrons are changing their state there or before it, and a dash one that wasn't obtained.", "points": ["-1.43 | -4.65 | 2.598 | (3.388)", "-1.07 | -3.47 | 1.412 | (2.210)", "-0.71 | -2.31 | 0.610 | (1.417)", "-0.35 | -1.15 | 0.146 | (0.961)", "0.00 | 0.00 | 0.000 | (0.817)", "0.25 | 0.81 | 0.071 | 0.648", "0.50 | 1.62 | 0.280 | 0.294", "0.75 | 2.43 | 0.621 | 0.075", "1.00 | 3.25 | 1.085 | 0.000", "1.34 | 4.36 | 1.899 | 0.148", "1.69 | 5.48 | (2.837) | 0.611", "2.03 | 6.59 | – | 1.412", "2.38 | 7.72 | – | 2.611"]}, "host_crystal": {"primitive_cell_Å": ["5.0785 5.0785 5.0785", "5.0785 -5.0785 -5.0785", "-5.0785 5.0785 -5.0785"], "supercell_matrix": [[-1, 1, 0], [-1, -1, -2], [-1, -2, -1]], "nearest_image_Å": 14.4, "means_over_directions_in_r²SCAN": {"optical_permittivity": 4.31, "static_permittivity": 10.5, "mean_longitudinal_optical_phonon_meV": 70}, "masses_of_one_band_and_valley_in_HSE06": {"electron": {"density_of_states": 0.22, "harmonic_mean": 0.22}, "hole": {"density_of_states": 5.0, "harmonic_mean": 4.4}}}, "run_times": ["HSE06 relaxation and search for lower electronic states in our DFT code, 3 runs (160 atoms): 30 to 60 s each on one H100.", "HSE06 in our DFT code: both charges' relaxations, the points of both curves, and the searches for lower electronic states (160 atoms): 235 s on one H100.", "HSE06 relaxation of the perfect supercell, and band edges in the primitive cell, in our DFT code (160 atoms): 18 s on one H200.", "HSE06 electron–phonon couplings with the band edges in our DFT code (160 atoms): 162 s on one H100.", "DD-r²SCAN in our DFT code: both charges' relaxations, the points of both curves, and the searches for lower electronic states (160 atoms): 382 s on one H100.", "DD-r²SCAN relaxation of the perfect supercell, and band edges in the primitive cell, in our DFT code (160 atoms): 17 s on one H100.", "HISS in our DFT code: both charges' relaxations, the points of both curves, and the searches for lower electronic states (160 atoms): 405 s on one H100.", "HISS relaxation of the perfect supercell, and band edges in the primitive cell, in our DFT code (160 atoms): 38 s on one H200.", "r²SCAN in our DFT code: both charges' relaxations, the points of both curves, and the searches for lower electronic states (160 atoms): 2,798 s on 32 vCPUs (Intel Xeon Platinum 8259CL).", "r²SCAN relaxation of the perfect supercell, and band edges in the primitive cell, in our DFT code (160 atoms): 28 s on 32 vCPUs (AMD EPYC)."]}